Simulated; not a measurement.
{"formula": "Sr2TbPaS6", "space_group": "P2_1/c", "property": "relaxed structure and formation energy", "method": {"name": "r²SCAN+rVV10", "program": "our DFT code", "known_error": "On compounds of Pa to Cm in our tests, with or without rVV10, it missed over 50 measured formation enthalpies by 0.07 to 0.08 eV per atom and 147 volumes by 2.2% on average. Its competing phases and elements may have used any of our builds. Put on one zero, their energies agreed within 0.13 meV per atom in nine of ten, but about one magnetic run in fifty ended in another state."}, "notes": ["A learned potential took the relaxation's first steps, and DFT finished it. No distortion of lower symmetry was looked for, except any that an order of spins or orbitals brings, so the crystal may be unstable against one.", "The values with spin–orbit coupling rest on a further run, with no atom moved. All the others leave it out. With Pa to Cm we haven't tested the coupling's effect on the formation energy against measurement, and it can differ much between functionals and between programs.", "The hull is built from a list of measured and predicted phases of these elements, in the same method. Most of those were relaxed by a learned potential and then loosely by DFT, which in a few left the potential's cell as it was.", "A label such as S1 counts that element's sites, in the structure's order.", "Our list of phases has no other structure of this formula, so none was compared.", "Few compounds of Pa have been made, so a missing competing phase is likelier than usual.", "Tb is calculated as trivalent, with its 4f electrons held in the core, so their moment and levels are left out. Its PAW file is pslibrary's, regenerated with an added f projector that was set by agreement with VASP.", "Holding 4f in the core leaves false steps in formation energy from one lanthanide to the next. The energy above the hull mostly cancels these steps. A frozen 4f shell overstates the lanthanides' contraction. In our r²SCAN tests against measured cells, insulators' volumes were typically 2% too large with Pr or Nd and 1 to 2% too small with Dy to Tm, against 0.5% too large with Y, La or Lu.", "Protactinium has no stable isotope, so this crystal is radioactive.", "In our tests on compounds of Th, Pa and U, spin–orbit coupling's change in the formation energy was up to 0.08 eV per atom more positive in VASP than in our DFT code.", "The gap in r²SCAN+rVV10 is usually too narrow, but the 4f levels that are left out, above all Pr's and Tb's, can really lie inside a wide gap, and make the real one narrower still.", "With spin–orbit coupling a gap in r²SCAN+rVV10 is usually too narrow, so it needn't be nearer the real one than the gap without.", "Its values with spin–orbit coupling are our DFT code's without it, plus the changes that VASP finds in r²SCAN, since our DFT code can't add it with our PAW files that hold 4f electrons in the core."], "structure": {"cell": {"a": 6.908, "b": 7.433, "c": 12.204, "beta": 124.16}, "sites": [["Sr", "4e", 0.2211, 0.0822, 0.749], ["Tb", "2a", 0, 0, 0], ["Pa", "2d", 0.5, 0, 0.5], ["S", "4e", 0.1317, 0.1888, 0.4403], ["S", "4e", 0.2558, 0.6981, 0.4375], ["S", "4e", 0.3725, 0.0385, 0.2539]], "relaxed_in": "r²SCAN+rVV10", "before_relaxation": {"source": "a calculated one from the Alexandria database", "space_group": "P2_1/c", "cell": {"a": 6.99, "b": 7.468, "c": 12.307, "beta": 124.23}, "sites": [["Sr", "4e", 0.2208, 0.0793, 0.7481], ["Tb", "2a", 0, 0, 0], ["Pa", "2d", 0.5, 0, 0.5], ["S", "4e", 0.1366, 0.1913, 0.4405], ["S", "4e", 0.251, 0.7014, 0.4367], ["S", "4e", 0.371, 0.0385, 0.2544]]}}, "values": {"formation_energy_eV_per_atom": -2.259, "energy_above_hull_meV_per_atom": 0, "band_gap_eV": 2.28, "gap_is_direct": true, "least_direct_gap_eV": 2.28, "density_g_per_cm3": 4.85, "volume_Å3_per_atom": 25.93, "magnetic_order_without_4f_moments": "none", "formation_energy_with_spin_orbit_eV_per_atom": -2.246, "band_gap_with_spin_orbit_eV": 2.04, "least_direct_gap_with_spin_orbit_eV": 2.04, "dimensions_of_bonding": 3, "is_polar": false, "nearest_neighbours_Å": {"Pa–S": 2.63, "Tb–S": 2.71, "Sr–S": 2.97}, "neighbours": {"Sr": "8 S at 2.97 to 3.59 Å [1 more S at 4.18 Å]", "Tb": "6 S (2 at 2.71, 2 at 2.72 and 2 at 2.73 Å) [TbS₆ octahedron]", "Pa": "6 S (4 at 2.63 and 2 at 2.65 Å) [PaS₆ octahedron]", "S1": "1 Pa at 2.63 Å, 1 Tb at 2.73 Å and 3 Sr (1 at 3.00, 1 at 3.22 and 1 at 3.55 Å)", "S2": "1 Pa at 2.65 Å, 1 Tb at 2.72 Å and 3 Sr (1 at 3.01, 1 at 3.21 and 1 at 3.59 Å)", "S3": "1 Pa at 2.63 Å, 1 Tb at 2.71 Å and 2 Sr at 2.97 and 3.00 Å"}, "shortest_distances_of_other_pairs_Å": {"Sr–Tb": 4.0}, "lowest_mixture_of_other_formulas": [{"formula": "SrTb2S4", "space_group": "Pnma", "share_of_atoms": 0.35, "formation_energy_eV_per_atom": -2.48, "structure_is_from": "the Materials Project"}, {"formula": "Pa2S5", "space_group": "C2/c", "share_of_atoms": 0.35, "formation_energy_eV_per_atom": -1.776, "structure_is_from": "Alexandria"}, {"formula": "SrS", "space_group": "Fm-3m", "share_of_atoms": 0.3, "formation_energy_eV_per_atom": -2.489, "structure_is_from": "the Materials Project"}], "energy_above_that_mixture_meV_per_atom": -22}, "notes_on_the_results": {"notes": ["Through its 8 S, Sr shares faces with 1 Tb and 1 Pa, edges with 4 Sr, 2 Tb and 2 Pa, and corners with 6 Sr, 1 Tb and 1 Pa. Through its 6 S, Tb shares faces with 2 Sr, edges with 4 Sr, and corners with 2 Sr and 6 Pa. Through its 6 S, Pa shares faces with 2 Sr, edges with 4 Sr, and corners with 2 Sr and 6 Tb.", "The formation energy is relative to fcc Sr (ferromagnetic in r²SCAN+rVV10, unlike the real metal; the moments lower that metal by about 8 meV per Sr atom), hcp Tb (taken without spin, though weak 5d moments would lower that metal by about 20 meV per atom in r²SCAN with 4f frozen), tetragonal Pa and orthorhombic S₈.", "No moments survive from a start with parallel spins.", "The band gap is direct, at the zone-boundary point k = (0.5, 0, 0). Here k is in the reciprocal axes of the conventional cell.", "In VASP's r²SCAN, the gap with spin–orbit coupling is 2.05 eV, against 2.29 eV without it. Its band edges weren't searched for again with spin–orbit coupling, so its gap with that may be too wide."]}, "run_times": {"relaxation_and_ground_state": ["The learned potential PET-OMat, first guess at the structure, which DFT may not use (20 atoms): 8 s on 4 vCPUs (Intel Xeon).", "Our DFT code, r²SCAN+rVV10 single point, 2 runs (20 atoms): 6 s (72 k-points) and 29 s (24 k-points, spin-polarised) on 16 vCPUs.", "Our DFT code, r²SCAN+rVV10 relaxation (20 atoms, 24 k-points, 5 steps): 7 s on 16 vCPUs (AMD EPYC).", "Our DFT code, r²SCAN+rVV10 single point with band energies, 3 runs (20 atoms, 24 k-points): from 8 s (bands at 54 k-points) to 22 s (bands at 30 k-points) on 16 vCPUs, summing to 51 s."]}}